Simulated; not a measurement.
{"formula": "BaRh4As12", "space_group": "Im-3", "property": "orbital make-up of the electronic states", "method": {"name": "r²SCAN, with Löwdin's projections of the states", "program": "our DFT code", "known_error": "In our tests on 61 crystals, our DFT code and VASP agreed within 0.05 eV on a centre and 1 point on a share nine times in ten, but another choice of orbitals often changes a share by 10 to 60% of itself, and typically moves a centre by 0.1 eV, or by 0.3 for an early metal's d and 0.7 for a metal's p."}, "notes": ["Our DFT code projects the states on free atoms' orbitals, made orthogonal by Löwdin's method, and our own script averages over energy, so counts and shares are approximate.", "A shell's centre is the mean energy of the middle 80% of its filled states, over all its element's atoms, and its marks are the means around their 10% and 90% points. Its count includes its share of the bonds, so a formally empty shell has one too.", "Energies are from the Fermi level, and states are counted down to −12 eV, or −17 for Ba 5p, As 4s and As 4p. A shell may have gaps between its marks, so its centre is a mean and needn't be a level. Weight in a distant band can pull a mark far out, and the centre too.", "Densities of states are of both spins, and are converged to about 5%, except beside narrow peaks and in dips. Those at the Fermi level are averaged over about 0.1 eV, so beside a steep edge they take in its tail.", "The rest of the states lies in shells that aren't named, such as most elements' outer s, or in no orbital, as between the atoms. Most metals' empty p shells aren't projected on, so their neighbours' counts and shares take in part of that weight.", "The empty d shell of Ba is projected on for the shares, and not for the counts.", "The d shell of Ba is wide enough to take in part of the neighbours' states, so its weight at the Fermi level can be too high.", "These states are calculated without spin–orbit coupling, which would split Ba 5p."], "values": {"filled_shells": {"Ba 5p": {"electrons_per_atom": 5.9, "centre_eV": -14.48, "lower_mark_eV": -15.1, "upper_mark_eV": -12.2}, "Rh 4d": {"electrons_per_atom": 8.2, "centre_eV": -3.79, "lower_mark_eV": -5.9, "upper_mark_eV": -2.3}, "As 4s": {"electrons_per_atom": 1.7, "centre_eV": -11.97, "lower_mark_eV": -14.7, "upper_mark_eV": -6.9}, "As 4p": {"electrons_per_atom": 3.4, "centre_eV": -4.52, "lower_mark_eV": -8.9, "upper_mark_eV": -2.1}}, "states_at_the_fermi_level_per_eV_per_atom": 0.45, "mean_states_per_eV_per_atom_in_ranges_from_the_fermi_level": {"−1.5 to 0 eV": 0.12, "−0.3 to 0 eV": 0.38, "0 to 0.3 eV": 0.58, "0 to 1.5 eV": 0.57}, "shares_at_the_fermi_level_percent": {"As 4p": 40, "Rh 4d": 38, "As 4s": 16, "Ba 5d": 2, "the rest": 4}, "states_at_the_fermi_level_per_eV_per_atom_of_its_element": {"Ba 5d": 0.17, "Rh 4d": 0.71, "As 4s": 0.1, "As 4p": 0.25}}, "structure": {"cell": {"a": 8.627}, "sites": [["Ba", "2a", 0, 0, 0], ["Rh", "8c", 0.25, 0.25, 0.25], ["As", "24g", 0, 0.1495, 0.3536]], "relaxed_in": "r²SCAN", "starting_structure": "a calculated one from the Alexandria database"}, "ground_state": {"method": "r²SCAN", "program": "our DFT code", "energy_above_hull_meV_per_atom": 39, "magnetic_order": "none"}, "notes_on_the_results": {"notes": ["Within 1.5 eV of the Fermi level the density of states, per eV and atom and averaged over about 0.1 eV, is highest (0.85) at +0.30 eV. Within 1.5 eV of the Fermi level it is lowest (0.003) at −0.50 eV."]}, "run_times": {"this_property": ["Our DFT code, r²SCAN single point with density of states, 2 runs (17 atoms, 6×6×6 k-mesh, 11×11×11 k-mesh for the density of states): 23 to 29 s each on 16 vCPUs (AMD EPYC).", "Of these, the runs added for the analysis of the shells (methods run: r²SCAN) used 6.1 vCPU-minutes.", "Of these, the runs added for the analysis of the Fermi level (methods run: r²SCAN) used 7.7 vCPU-minutes.", "A calculation may also rest on runs that weren't added for it."]}}